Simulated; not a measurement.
{"formula": "TiWO4", "space_group": "P2/m", "property": "surface energy and band edges", "of": {"face": "(1 0 -3)", "termination": "O, with O at 0.12 Å, O at 0.21 Å and Ti3W3O6 at 1.47 Å beneath it as cut"}, "method": {"name": "r²SCAN+U (U = 1.4 eV on Ti and 3 eV on W) on a slab", "program": "dft"}, "notes": ["Those differ slightly, which adds to the error of any difference between the runs, and can by itself fail a check.", "The cut breaks 6.7 Ti–O (1.93 to 2.01 Å) and 3.4 W–O (1.98 Å) bonds per nm², for the two new faces together.", "In the slab, the orbitals that have a U started from the crystal's own filling. The free atoms were slightly shaken. The outer ions' other fillings weren't searched, and one may lie lower.", "The slab is bare and stoichiometric. A learned potential (PET-OMat) chose its cut and starting positions, from which r²SCAN+U relaxed it.", "The values leave out spin–orbit coupling.", "The remaining notes are on the crystal's structure and ground state.", "The gap in r²SCAN+U may be too narrow, but a U on Mo or W can also open a gap in a crystal that is really a metal.", "The magnetic orders were compared without spin–orbit coupling, which is strong on W, and can change which is lowest.", "r²SCAN+U can choose the wrong magnetic order, or give one to a crystal that really has none."], "caution": "Some of these results are doubtful; see the notes after them.", "values": {"surface_energy_J_per_m2": null, "ionisation_energy_eV": null, "electron_affinity_eV": null}, "structure": {"cell": {"a": 4.703, "b": 2.992, "c": 14.124, "beta": 90.36}, "sites": [["Ti", "1a", 0, 0, 0], ["Ti", "2n", 0.4983, 0.5, 0.1593], ["W", "1h", 0.5, 0.5, 0.5], ["W", "2m", -0.0026, 0, 0.3257], ["O", "2m", 0.2824, 0, 0.4298], ["O", "2m", 0.304, 0, 0.7746], ["O", "2m", 0.315, 0, 0.0956], ["O", "2n", 0.1849, 0.5, 0.9354], ["O", "2n", 0.2157, 0.5, 0.6033], ["O", "2n", 0.212, 0.5, 0.2569]], "relaxed_in": "r²SCAN+U (U = 1.4 eV on Ti and 3 eV on W)", "starting_structure": "a calculated one from the Materials Project", "slab": {"atoms": 144, "thickness_A": 13.4, "surface_cell": {"a": 5.98, "b": 19.9, "gamma": 90.0}}}, "ground_state": {"method": "r²SCAN+U", "program": "dft", "energy_above_hull_meV_per_atom": 13, "magnetic_order": "antiferromagnetic"}, "notes_on_the_results": {"notes": ["The slab, or the cell that it's set against, may not have kept the crystal's state of spins and orbitals. So its figures are unreliable, and none is given as a value.", "The remaining notes are on the crystal's structure and ground state.", "In its magnetic order, a distortion shifts atoms by up to 0.01 Å, which is averaged out in the structure that is given.", "A U works against bonds between atoms of Mo or W, and favours moments in their place. In this crystal, atoms of Mo or W have moments, and their polyhedra share edges or faces. Not all such neighbours really bond. But if these do, their moments, their couplings and the gap may be false, and a form with shorter bonds may be more stable. An oxide may also seem much more stable than it is: of 36 with such moments, the U lowered the energy above the hull in 28, and by over 100 meV per atom in 11."], "on_the_method": {"known_error": "None applies, since it gives no value."}}, "run_times": {"this_property": ["The learned potential PET-OMat, first guess at the structure, which DFT may not use (36 atoms): 10 s on 4 vCPUs (AMD EPYC).", "The learned potential PET-OMat, screening and relaxations of candidate slabs, 6 runs: from 12 s (at most 96 atoms) to 23 min (at most 200 atoms, 12 faces) on 16 vCPUs (AMD EPYC), summing to 36 min.", "r²SCAN+U single point, 11 runs (spin-polarised): from 19 s (36 atoms, 9 k-points, cell with vacuum) to 16 min (144 atoms, 10 k-points, cell with vacuum) on 16 vCPUs, summing to 39 min.", "r²SCAN+U single point (180 atoms, 10 k-points, spin-polarised, cell with vacuum): 21 min on 32 vCPUs (AMD EPYC).", "r²SCAN+U relaxation in a fixed cell, 8 runs (spin-polarised): from 71 s (36 atoms, 16 k-points, cell with vacuum, 7 steps) to 55 min (144 atoms, 8 k-points, cell with vacuum, 22 steps) on 16 vCPUs, summing to 1.8 h.", "r²SCAN+U single point with band energies, 4 runs (spin-polarised): from 18 s (36 atoms, 24 k-points, bands at 1 k-point) to 21 min (180 atoms, 10 k-points, bands at 22 k-points, cell with vacuum) on 16 vCPUs (AMD EPYC), summing to 26 min.", "HSE06 single point with band energies (36 atoms, 24 k-points, bands at 2 k-points, spin-polarised): 3.0 min on 16 vCPUs (AMD EPYC).", "PBEsol+U single point, 2 runs (36 atoms, 9 k-points, spin-polarised): 16 to 17 s each on 4 vCPUs (AMD EPYC).", "PBEsol+U search for the lowest filling of the orbitals (36 atoms, 9 k-points, spin-polarised, light settings): 3.7 min on 4 vCPUs (AMD EPYC).", "HSE06 single point with band energies (36 atoms, 24 k-points, bands at 2 k-points, spin-polarised): 20 min on 16 vCPUs (AMD EPYC).", "HSE06 single point (36 atoms, 9 k-points, spin-polarised, cell with vacuum): 21 min on 16 vCPUs (AMD EPYC).", "HSE06 single point, with its SCF unconverged, 2 runs (108 atoms, 6 k-points, spin-polarised, cell with vacuum): 23 to 84 min each on 32 vCPUs (AMD EPYC).", "Together these used 136 vCPU-hours.", "These runs were for 3 cuts of its faces together."]}}